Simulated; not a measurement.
{"material": "P-62m TaN(10-10) on P6/mmm YCu₅(0001)", "family": "joints between two conductors", "design": {"substrate": "YCu5", "film": "TaN", "fit": 1}, "method": "One abrupt interface between two stoichiometric slabs in vacuum, at 0 K, with the film strained to the substrate. Indices are on the axes of each space group's standard setting. Each crystal was relaxed beforehand in r²SCAN+rVV10 in VASP. The learned potential PET-MAD ranked its faces and endings, and with D3 chose the arrangement, and but for magnetic metals and some other magnets set the film's thinning and inner displacements and each slab's far face, which DFT holds as they are. r²SCAN+rVV10 in our DFT code (PAW, 480 eV, dipole correction) relaxed up to 6 Å on each side of the interface, and the same atoms of each slab alone, for up to three pairs of endings. The values are those of the pair with the highest work of separation less the cost of its two cuts, which is the potential's less what the bare slabs gain in DFT.", "check_against_measurements": {"summary": "The works were compared with published values for 30 pairs. The 6 pairs of solid elements, whose values rest on estimated surface energies, were 0.27 J/m² off (root mean square), but the 24 of a metal on a carbide, nitride or boride, mostly measured as liquid drops and then raised by 28% (the median by which the solid metals' calculated surface energies exceed their liquids' measured surface tensions), were 1.3 J/m² too high on average, and their differences hardly beat predicting none (1.15 against 1.26 J/m²). The work functions of 41 faces, nearly all of elements, were 0.31 eV off, and 0.11 eV too low on average. Works between other compounds, and the distance, are unchecked. About a fifth of the library was added after this comparison: most of its magnets, ordered alloys and semimetals, every crystal of over 24 atoms, and those with Pr, Nd or a noble gas.", "properties": {"work of separation": {"bar": "missed, with an error in a change of 1.18 J/m², against a bar of 0.45 and 1.44 for predicting no change", "least_change_taken_as_resolved": "1.45 J/m²"}, "contact potential": {"bar": "missed, with an error in a change of 0.41 eV, against a bar of 0.30 and 0.82 for predicting no change", "least_change_taken_as_resolved": "0.45 eV"}}}, "warnings": ["Nothing tests how far the two crystals would react in time, or whether this interface could be grown. Other faces, endings or oxygen contents can give very different values."], "substrate": {"formula": "YCu5", "space_group": "P6/mmm", "lattice_lengths_A": [4.995, 4.995, 4.01], "face": "(0001)", "cells_in_the_ending": 1, "outer_planes_before_relaxing": "YCu₂, Cu₃ at 2.0 Å", "on_the_relaxed_bare_face": "each element's outermost atom lies at a depth of 0.0 Å for Cu and 0.1 Å for Y", "bare_work_function_eV": 4.11}, "film": {"formula": "TaN", "space_group": "P-62m", "lattice_lengths_A": [5.193, 5.193, 2.905], "face": "(10-10)", "cells_in_the_ending": 1, "outer_planes_before_relaxing": "TaN, TaN at 1.6 Å, TaN at 2.9 Å", "on_the_relaxed_bare_face": "each element's outermost atom lies at a depth of 0.0 Å for Ta and 0.1 Å for N", "note": "The lattice lengths are the unstrained crystal's, and the bare levels the strained film's.", "bare_work_function_eV": 3.84}, "fit": "3 cells of TaN(10-10) on 2 of YCu₅(0001), with [1-210] along [11-20], in 43.2 Å² and 90 atoms; the film is strained by −0.7% and −3.8% in the plane and +2.1% along its normal", "values": {"work_of_separation_J_per_m2": 3.52, "shortest_distance_across_A": 1.99, "contact_potential_eV": -0.28}, "standard_errors": {"work_of_separation_J_per_m2": 0.01, "contact_potential_eV": 0.44, "shortest_distance_across_A": 0.08}, "definitions": {"work_of_separation_J_per_m2": "The energy to part the interface into two relaxed slabs, with the film still strained.", "shortest_distance_across_A": "The shortest distance between an atom of the substrate and one of the film.", "contact_potential_eV": "The film's work function less the substrate's, on the bare faces that join.", "standard_errors": "Rough allowances for tied endings, a field in a slab, charge in r²SCAN's bands or a semimetal's gap on the k-mesh. They aren't statistical, and leave out the method's own error."}, "search": ["the learned potential PET-MAD, with D3's dispersion, relaxed 48 placings of 6 pairs of endings, and has a work of separation of 3.86 J/m² for this one", "YCu₅ ends, before relaxing and in one cell of its face, in YCu₂, Cu₃ at 2.0 Å", "TaN ends, before relaxing and in one cell of its face, in TaN, TaN at 1.6 Å, TaN at 2.9 Å"], "other_endings": ["in the same DFT with TaN ending in TaN, TaN at 1.8 Å, which ranks 0.12 J/m² behind: contact potential +0.61 eV and work of separation 3.49 J/m², with a bare work function of 4.72 eV for TaN and N–Cu nearest across (its joined cell's furthest atom, of Y, moved 0.64 Å)", "in the same DFT with TaN ending in TaN, TaN at 1.4 Å, TaN at 3.0 Å, which ranks 0.31 J/m² behind: contact potential +0.55 eV and work of separation 3.13 J/m², with a bare work function of 4.66 eV for TaN and N–Cu nearest across (its joined cell's furthest atom, of Cu, moved 0.76 Å)", "another pair of endings ties with the first, in this ranking or in the potential's alone, so its values could have come first"], "bonding": "shortest distance across 1.99 Å (N–Cu, the film's atom first); contacts within 1.17 times their covalent radii and 0.7 Å of both atoms' shortest: N–Cu 4.6 per nm² at 1.99 Å, N–Y 2.3 per nm² at 2.30 Å, Ta–Cu 9.3 per nm² at 2.61–2.66 Å, Ta–Y 4.6 per nm² at 3.20 Å", "structure": {"cell_A": [[4.995, 0.0, 0.0], [0.0, 8.651, 0.0], [0.0, 0.0, 38.4]], "symbols": "Cu Cu Cu Y Cu Cu Cu Cu Cu Y Cu Cu Cu Cu Cu Y Cu Cu Cu Cu Cu Y Cu Cu Cu Cu Cu Y Cu Cu Cu Cu Cu Y Cu Cu Ta N N Ta Ta N Ta N N Ta Ta N Ta N N Ta Ta N Ta N N Ta Ta N Ta N N Ta Ta N Ta N N Ta Ta N Ta N N Ta Ta N Ta N N Ta Ta N Ta N N Ta Ta N", "substrate_atoms": 36, "positions_from_the_learned_potential_A": [[3.74, 2.16, 7.14], [4.99, 4.33, 7.14], [1.24, 2.16, 7.14], [4.99, 8.65, 9.01], [0.0, 2.88, 9.08], [2.5, 1.44, 9.08], [3.75, 2.16, 11.07], [4.99, 4.33, 11.07], [1.25, 2.16, 11.07], [0.0, 0.0, 12.98], [4.99, 2.9, 13.09], [2.5, 1.47, 13.09], [3.8, 2.1, 15.1], [0.05, 4.33, 15.1], [1.21, 2.13, 15.07], [4.97, 0.0, 17.03], [0.2, 2.94, 17.33], [2.42, 1.43, 17.05], [1.25, 6.49, 7.14], [2.49, 0.0, 7.14], [3.74, 6.49, 7.14], [2.5, 4.33, 9.01], [2.5, 7.21, 9.08], [4.99, 5.77, 9.08], [1.25, 6.49, 11.07], [2.49, 8.65, 11.07], [3.75, 6.49, 11.07], [2.5, 4.33, 12.81], [2.5, 7.19, 13.09], [4.99, 5.75, 13.09], [1.21, 6.52, 15.07], [2.49, 0.0, 15.04], [3.8, 6.55, 15.1], [2.58, 4.33, 16.35], [2.42, 7.23, 17.05], [0.18, 5.71, 17.32], [2.88, 4.33, 31.26], [4.32, 2.88, 31.26], [1.77, 2.88, 30.26], [0.22, 4.32, 29.93], [2.63, 2.88, 28.37], [4.64, 2.88, 28.41], [0.15, 4.32, 26.87], [1.69, 2.88, 26.57], [4.19, 2.88, 25.61], [2.65, 4.33, 25.32], [0.12, 2.89, 23.79], [2.12, 2.89, 23.79], [2.66, 4.33, 22.27], [4.2, 2.89, 21.99], [1.71, 2.89, 20.98], [0.15, 4.33, 20.68], [2.69, 2.86, 19.2], [4.64, 2.88, 19.24], [2.88, 7.21, 31.26], [4.32, 5.76, 31.26], [1.77, 5.76, 30.26], [0.22, 7.21, 29.93], [2.63, 5.76, 28.37], [4.64, 5.76, 28.41], [0.15, 7.21, 26.87], [1.69, 5.76, 26.57], [4.19, 5.76, 25.61], [2.65, 7.21, 25.32], [0.12, 5.77, 23.79], [2.12, 5.77, 23.79], [2.66, 7.21, 22.28], [4.2, 5.76, 21.99], [1.71, 5.77, 20.99], [0.15, 7.21, 20.71], [2.69, 5.8, 19.2], [4.64, 5.78, 19.24], [2.88, 1.44, 31.26], [4.32, 8.65, 31.26], [1.77, 8.65, 30.26], [0.22, 1.44, 29.93], [2.63, 8.65, 28.37], [4.64, 8.65, 28.41], [0.15, 1.44, 26.87], [1.69, 8.65, 26.57], [4.19, 8.65, 25.61], [2.65, 1.45, 25.32], [0.12, 0.0, 23.8], [2.12, 0.0, 23.8], [2.66, 1.45, 22.28], [4.19, 0.0, 22.0], [1.7, 0.0, 21.02], [0.15, 1.45, 20.71], [2.68, 0.0, 19.27], [4.63, 0.0, 19.28]], "relaxed_positions_A": [[3.74, 2.16, 7.14], [4.99, 4.33, 7.14], [1.24, 2.16, 7.14], [4.99, 8.65, 9.01], [0.0, 2.88, 9.08], [2.5, 1.44, 9.08], [3.75, 2.16, 11.07], [4.99, 4.33, 11.07], [1.25, 2.16, 11.07], [0.0, -0.0, 13.05], [4.99, 2.89, 13.08], [2.5, 1.47, 13.1], [3.79, 2.12, 15.11], [0.03, 4.33, 15.09], [1.2, 2.14, 15.09], [4.99, 0.0, 17.05], [0.12, 2.95, 17.35], [2.44, 1.43, 17.07], [1.25, 6.49, 7.14], [2.49, 0.0, 7.14], [3.74, 6.49, 7.14], [2.5, 4.33, 9.01], [2.5, 7.21, 9.08], [4.99, 5.77, 9.08], [1.25, 6.49, 11.07], [2.49, 8.65, 11.07], [3.75, 6.49, 11.07], [2.49, 4.33, 12.89], [2.49, 7.18, 13.1], [4.99, 5.76, 13.08], [1.2, 6.52, 15.09], [2.49, 0.0, 15.06], [3.79, 6.53, 15.11], [2.54, 4.33, 16.41], [2.44, 7.23, 17.07], [0.12, 5.71, 17.35], [2.89, 4.33, 31.28], [4.34, 2.88, 31.28], [1.78, 2.88, 30.28], [0.23, 4.32, 29.95], [2.64, 2.88, 28.39], [4.65, 2.88, 28.43], [0.16, 4.32, 26.89], [1.7, 2.88, 26.59], [4.2, 2.88, 25.63], [2.66, 4.33, 25.34], [0.14, 2.88, 23.82], [2.15, 2.89, 23.83], [2.66, 4.33, 22.3], [4.19, 2.89, 22.03], [1.7, 2.89, 21.03], [0.15, 4.33, 20.72], [2.7, 2.86, 19.24], [4.67, 2.88, 19.29], [2.89, 7.21, 31.28], [4.34, 5.76, 31.28], [1.78, 5.76, 30.28], [0.23, 7.21, 29.95], [2.64, 5.76, 28.39], [4.65, 5.76, 28.43], [0.16, 7.21, 26.89], [1.7, 5.76, 26.59], [4.2, 5.76, 25.63], [2.66, 7.21, 25.34], [0.14, 5.77, 23.82], [2.15, 5.77, 23.83], [2.66, 7.21, 22.31], [4.19, 5.76, 22.03], [1.7, 5.76, 21.03], [0.15, 7.2, 20.73], [2.7, 5.8, 19.24], [4.67, 5.77, 19.29], [2.89, 1.44, 31.28], [4.34, 8.65, 31.28], [1.78, 8.65, 30.28], [0.23, 1.44, 29.95], [2.64, 8.65, 28.39], [4.65, 8.65, 28.43], [0.16, 1.44, 26.89], [1.7, 8.65, 26.59], [4.2, 8.65, 25.63], [2.66, 1.45, 25.34], [0.14, -0.0, 23.82], [2.15, 0.0, 23.83], [2.66, 1.45, 22.31], [4.19, 0.0, 22.04], [1.69, 0.0, 21.06], [0.15, 1.45, 20.73], [2.69, 0.0, 19.31], [4.65, 0.0, 19.32]], "largest_force_eV_per_A": 0.04}, "run_times": ["structure search with the learned potential PET-MAD and D3 (90 atoms): 186 s on 16 vCPUs (AMD EPYC).", "r²SCAN+rVV10 relaxation of a slab in our DFT code, 7 runs (36 to 90 atoms): 49 to 234 s each on 16 vCPUs (AMD EPYC).", "r²SCAN+rVV10 single point of a slab in our DFT code, 7 runs (36 to 90 atoms): 29 to 241 s each on 16 vCPUs (AMD EPYC, Intel Xeon)."]}